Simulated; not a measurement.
{"formula": "La2RhAgGa", "space_group": "P2_1/m", "property": "plasma frequency and Fermi velocity", "method": {"name": "r²SCAN", "program": "The DFT code and BoltzTraP2 26.3.1", "known_error": "In our tests on 28 metals, its plasma frequencies missed the measured ones by 13% in the median and were mostly too high, most of all in the magnets Fe and FeSn, at 1.7 and 2.6 times the measured."}, "notes": ["BoltzTraP2 interpolated the bands from 1688 irreducible k-points. The sums over the Fermi surface are at 300 K, without spin–orbit coupling. The plasma frequency is Drude's, unscreened. All electrons are taken to have one mean free path λ, which isn't calculated. Correlations that make electrons heavier are left out."], "values": {"plasma_frequency_eV": 2.86, "rms_fermi_velocity_1e5_m_per_s": 3.13, "resistivity_times_mean_free_path_1e-16_ohm_m2": 20.9, "lowest_plasma_frequency_eV": 2.45, "highest_plasma_frequency_eV": 3.18, "resistivity_times_mean_free_path_along_best_axis_1e-16_ohm_m2": 17.7, "resistivity_times_mean_free_path_along_worst_axis_1e-16_ohm_m2": 27.1}, "structure": {"cell": {"a": 7.45, "b": 4.506, "c": 7.783, "beta": 109.59}, "sites": [["La", "2e", 0.1393, 0.25, 0.3535], ["La", "2e", 0.275, 0.25, 0.9484], ["Rh", "2e", 0.8748, 0.25, 0.9021], ["Ag", "2e", 0.6546, 0.25, 0.3461], ["Ga", "2e", 0.5466, 0.25, 0.677]], "relaxed_in": "r²SCAN", "starting_structure": "a calculated one from the Alexandria database"}, "ground_state": {"method": "r²SCAN", "program": "dft", "energy_above_hull_meV_per_atom": 76, "magnetic_order": "none"}, "notes_on_the_results": {"notes": ["The plasma frequency is 3.18 eV along b, 2.91 at 3° from [10−1] and 2.45 along [101], with a root mean square of 2.86. On their own k-mesh, these sums have 0.79 states per eV and atom at the Fermi level.", "The resistivity times λ is 17.7 × 10⁻¹⁶ Ω m² along b, 19.8 along [10−1] and 27.1 at 3° from [101], with a harmonic mean of 20.9."]}, "run_times": {"this_property": ["r²SCAN single point with band energies, 8 runs (10 atoms, 200 k-points): from 17 s (bands at 96 k-points) to 36 s (bands at 844 k-points) on 16 vCPUs (AMD EPYC), summing to 3.4 min.", "BoltzTraP2, band interpolation and Boltzmann transport, 4 runs (10 atoms, 6 bands): from 3 s (96 irreducible k-points) to 13 s (1,688 irreducible k-points) on 4 vCPUs (AMD EPYC), summing to 23 s.", "Together these used 56 vCPU-minutes."]}}